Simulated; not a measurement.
{"formula": "Rb2TcI2Cl4", "space_group": "I4/mmm", "property": "altermagnetism and spin splitting", "method": {"name": "r²SCAN+rVV10", "program": "dft", "known_error": "Its classing of a given order agreed with a second analysis for all 137 antiferromagnets in our tests, so it is as sure as the calculated order and structure."}, "notes": ["In the calculated order, spins are opposed in all of the Tc–Tc pairs at 7.32 Å and in none at 7.49 Å. The real crystal's pattern can be another.", "The values leave out spin–orbit coupling.", "The remaining notes are on the crystal's structure and ground state.", "Without a U, the gap in r²SCAN+rVV10 of a compound with moments on an open d shell can be several times too narrow.", "With spin–orbit coupling a gap in r²SCAN+rVV10 is usually too narrow, so it needn't be nearer the real one than the gap without.", "r²SCAN+rVV10 can choose the wrong magnetic order, or give one to a crystal that really has none."], "values": {"is_altermagnet": false, "largest_spin_moment_within_a_sphere_μB": 2.07}, "structure": {"cell": {"a": 7.489, "c": 10.109}, "sites": [["Rb", "4d", 0, 0.5, 0.25], ["Tc", "2a", 0, 0, 0], ["I", "4e", 0, 0, 0.2706], ["Cl", "8h", 0.2232, 0.2232, 0]], "relaxed_in": "r²SCAN+rVV10", "starting_structure": "a calculated one from the Alexandria database"}, "ground_state": {"method": "r²SCAN+rVV10", "program": "dft", "energy_above_hull_meV_per_atom": 22, "magnetic_order": "antiferromagnetic"}, "notes_on_the_results": {"notes": ["It isn't an altermagnet, since a translation takes one spin's atoms to the other's, which makes the two spins' bands the same at every k-point. None of the orders that were searched is one."]}}